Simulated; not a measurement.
{"subject": "Diffusion of one Ag adatom at an A step (with a square microfacet) of Zr(0001)", "series": ["Adatoms at an A step (with a square microfacet) of Zr(0001), in which the adatom changes", "Ag adatoms at an A step (with a square microfacet) of metals' close-packed faces, in which the substrate's metal changes"], "substrate": "The cell has Zr₁₀₈ and one adatom, in 9.55 × 22.64 Å at 90°, and is 26.0 Å high. It was cut from the hcp crystal (a = 3.185 Å in PBEsol, and r²SCAN+rVV10's c/a of 1.589), with close-packed rows along x, and its lowest 54 atoms are held. The slab is the vicinal (1 0 -1 8) face, whose straight steps have no kinks and lie only four or five rows apart. The clean slab was relaxed in each semilocal method, also from one random shake, which found nothing lower by over 0.02 eV. No other reconstruction was tried, whatever the real face does.", "method": {"PBEsol": "Plane-wave PAW in the DFT code, with a cutoff of 420 eV (the middle of a smooth one), 3 × 2 k-points shifted off Γ, Gaussian smearing of 0.15 eV extrapolated to zero, and a dipole correction. Sites and saddles were run without spin, unless a test of each found a lower magnetic state. Each site and saddle is converged to 0.03 eV/Å on DFT's own forces, and each saddle's DFT curvature along its path is negative or nearly zero, unless a doubt says otherwise. Forces had an SCF tolerance of 1e-6 eV an atom, which is looser than the default. Each energy had the default, and the program's search for lower electronic states. In a magnetic slab that search keeps the order of the slab's moments.", "r²SCAN+rVV10": "Converged in the same way at its own lattice constant (+1.5%), with a cutoff of 450 eV. Its points began at PBEsol's, and it had no search of its own for other sites or paths.", "RPBE": "Converged in the same way at its own lattice constant (+2.4%), with a cutoff of 420 eV. Its points began at PBEsol's, and it had no search of its own for other sites or paths.", "search": "The learned potential PET-MAD-S v1.6.0 and then PET-OMAD-S v1.0.0, corrected to this case's 52 PBEsol points, proposed the structures. From 21 unlike places it found 8 sites and traced 7 paths between sites, and 3 exchanges with one surface atom, of which DFT followed the lowest if it came within about 0.6 eV of the hops. Every energy here is DFT's, but which sites a saddle joins, and the stability of each point in other directions, rest on that corrected potential.", "left_out": "The energies have no zero-point or thermal part, and no spin–orbit coupling. The cell is neutral, and the surface has no defects but those named."}, "known_errors": ["Against 5 measured barriers along steps, r²SCAN+rVV10's median error is 35% (0.27 eV), and against 10 measured Ehrlich–Schwoebel barriers it is 0.15 eV (120% of their mean size), with 0.68 eV the worst. PBEsol's are 39% and 136%, and RPBE's 30% and 98%. Always guessing the median measured value would err by 18% and 0.05 eV (44%), so both miss our marks. It was noticed afterwards that one measured descent probably counts from a trap at the step's brink. Counted so, r²SCAN+rVV10's median error falls to 0.10 eV (85%), which still misses. Real steps have kinks, at which descent can be easier. On flat faces, mostly of metals, r²SCAN+rVV10's barriers have a median error of 26% against 87 measurements, which misses our mark of 20%.", "Against 26 measured adsorption energies of metal atoms, nearly all on metals, r²SCAN+rVV10's median error is 26% (0.53 eV; always guessing the measured median gives 15%), and it binds too strongly in 21. That misses our mark of 10%.", "A harder search from other starts, begun on another potential, was made for 7 random cases of this sort (1 slower one had not ended, and may do worse). It changed none of 27 barriers by over 0.03 eV, and 1 more had a value in only one of the searches. Rearranged structures are only met by chance, and it met one over 0.1 eV below the usual search's lowest in none of those cases.", "In 4 random cases at steps, one more layer with a finer k-mesh and more vacuum changed barriers by a mean of 0.02 eV (4% of their mean size) and at most 0.05 eV, and adsorption energies by a mean of 0.01 eV (1% or less of their mean size) and at most 0.01 eV. It changed one case's Ehrlich–Schwoebel barriers by more, from +0.09 to -0.06 eV by a hop, and from -0.07 to -0.16 by exchange. Wider terraces weren't tried. "], "meanings": "An adsorption energy is from the clean slab and the free atom, and is negative where the atom binds. The terrace's hop runs along the step, between the first and second rows behind the edge's own. A barrier for descending counts from the lowest site at the brink, or from the terrace's if the brink has none. An Ehrlich–Schwoebel barrier is the descent's saddle less that of the terrace's hop. In an exchange the adatom takes the place of an atom of the edge, and pushes it out to the step's foot. Exchange on the terrace and along the foot isn't covered, though on some (100) faces it is the terrace's easier move.", "doubts": ["Some of these results are doubtful; see the notes after them."], "energies_eV": {"barrier for hopping on the terrace": {"PBEsol": 0.087, "r²SCAN+rVV10": 0.082, "RPBE": 0.085}, "barrier for hopping along the step's foot": {"PBEsol": 0.303, "r²SCAN+rVV10": 0.289, "RPBE": 0.245}, "barrier for descending by a hop": {"PBEsol": 0.558, "r²SCAN+rVV10": 0.537, "RPBE": 0.371}, "Ehrlich–Schwoebel barrier, by a hop": {"PBEsol": 0.639, "r²SCAN+rVV10": 0.589, "RPBE": 0.437}, "barrier for descending by exchange": {"PBEsol": 0.353, "r²SCAN+rVV10": 0.512, "RPBE": 0.639}, "Ehrlich–Schwoebel barrier, by exchange": {"PBEsol": 0.434, "r²SCAN+rVV10": 0.563, "RPBE": 0.705}, "energy at the step's foot, from the terrace": {"PBEsol": -0.408, "r²SCAN+rVV10": -0.466, "RPBE": -0.288}, "adsorption energy at the step's foot": {"PBEsol": -3.682, "r²SCAN+rVV10": -3.673, "RPBE": -2.81}}, "agreement_between_methods": ["The barrier for hopping along the step's foot spans 0.058 eV among these 3 methods, or 21% of their mean size.", "The adsorption energy at the step's foot spans 0.872 eV among these 3 methods, or 26% of their mean size.", "Of descent by a hop and descent by exchange, descent by a hop is lower in RPBE, while descent by exchange is lower in PBEsol and r²SCAN+rVV10.", "They agree on the sign of each energy that more than one of them gives."], "rates_per_second": {"about": "At 25, 100, 250 and 400 °C, for crossing one copy of that saddle from the site that its barrier counts from, by transition-state theory with no tunnelling or recrossing. Every method takes PBEsol's prefactors, which treat the adatom alone, on a held slab, as a quantum harmonic oscillator. The prefactors haven't been checked against measurements, and an error of 0.1 eV in a barrier changes a rate 49-fold at 25 °C and 5.6-fold at 400 °C.", "hopping on the terrace": {"prefactor": "1.4e12, 1.4e12, 1.4e12, 1.4e12 (from vibrations of 1.6, 1.8 and 3.5 THz at the site, and 2.2 and 3.5 THz across the saddle)", "note": "The barrier is under 3 kT from 100 °C in PBEsol, r²SCAN+rVV10 and RPBE. The motion is then no longer by separate hops, and the rate is only a scale.", "PBEsol": "4.6e10, 9.0e10, 2.0e11, 3.0e11", "r²SCAN+rVV10": "5.6e10, 1.1e11, 2.2e11, 3.3e11", "RPBE": "5.0e10, 9.6e10, 2.1e11, 3.1e11", "fastest_over_slowest": "1.2, 1.2, 1.1, 1.1"}, "hopping along the step's foot": {"prefactor": "2.1e12, 2.1e12, 2.1e12, 2.1e12 (from vibrations of 2.0, 2.1 and 3.2 THz at the site, and 1.8 and 3.5 THz across the saddle)", "PBEsol": "1.6e7, 1.7e8, 2.6e9, 1.2e10", "r²SCAN+rVV10": "2.8e7, 2.7e8, 3.5e9, 1.5e10", "RPBE": "1.5e8, 1.1e9, 9.3e9, 3.1e10", "fastest_over_slowest": "9.6, 6.1, 3.6, 2.7"}, "descending by a hop": {"prefactor": "1.4e12, 1.4e12, 1.4e12, 1.4e12 (from vibrations of 1.6, 1.8 and 3.5 THz at the site, and 2.2 and 3.3 THz across the saddle)", "PBEsol": "5.2e2, 4.1e4, 5.9e6, 9.3e7", "r²SCAN+rVV10": "1.2e3, 7.8e4, 9.4e6, 1.3e8", "RPBE": "7.5e5, 1.4e7, 3.7e8, 2.3e9", "fastest_over_slowest": "1.4e3, 3.4e2, 63, 25"}, "descending by exchange": {"prefactor": "1.4e12, 1.4e12, 1.4e12, 1.4e12 (assumed to be that for hopping on the terrace, so these rates may be tenfold off or more)", "PBEsol": "1.5e6, 2.3e7, 5.4e8, 3.1e9", "r²SCAN+rVV10": "3.0e3, 1.6e5, 1.6e7, 2.0e8", "RPBE": "2.1e1, 3.2e3, 9.5e5, 2.2e7", "fastest_over_slowest": "6.8e4, 7.3e3, 5.7e2, 1.4e2"}}, "sites_and_saddles_in_PBEsol": {"terrace site": {"nearest_neighbours_A": "2 Zr at 2.83, 1 Zr at 2.88", "distance_beyond_the_edge's_row_A": -4.55, "height_over_the_edge's_row_A": 2.17, "most_displaced_atom_of_the_slab": "Zr, by 0.06 Å", "adatom's_Hirshfeld_moment_muB": 0.0, "change_in_the_work_function_eV": -0.04, "atoms_around_the_adatom_A": "Ag 0.00 0.00 0.00; Zr 1.64 -0.41 -2.26; Zr -1.65 -0.41 -2.26; Zr 0.00 2.39 -1.61; Zr 0.00 -3.09 -2.67; Zr 3.17 2.38 -1.55; Zr -3.18 2.38 -1.55"}, "saddle on the terrace": {"energy_over_the_terrace_site_eV": 0.087, "nearest_neighbours_A": "1 Zr at 2.78, 1 Zr at 2.79, 1 Zr at 3.10", "distance_beyond_the_edge's_row_A": -3.86, "height_over_the_edge's_row_A": 2.17, "most_displaced_atom_of_the_slab": "Zr, by 0.15 Å", "adatom's_Hirshfeld_moment_muB": 0.0, "change_in_the_work_function_eV": -0.03, "adatom's_rough_share_of_the_motion_along_the_path": 0.9, "atoms_around_the_adatom_A": "Ag 0.00 0.00 0.00; Zr 0.59 -1.12 -2.47; Zr -1.14 1.80 -1.81; Zr 2.01 1.66 -1.67; Zr -2.60 -1.06 -2.29; Zr 0.50 4.25 -1.24"}, "site at the brink": {"energy_over_the_terrace_site_eV": 0.168, "nearest_neighbours_A": "2 Zr at 2.83, 1 Zr at 2.85", "distance_beyond_the_edge's_row_A": -1.79, "height_over_the_edge's_row_A": 2.2, "most_displaced_atom_of_the_slab": "Zr, by 0.07 Å", "adatom's_Hirshfeld_moment_muB": 0.0, "change_in_the_work_function_eV": 0.0, "atoms_around_the_adatom_A": "Ag 0.00 0.00 0.00; Zr 1.64 -0.34 -2.28; Zr -1.64 -0.34 -2.28; Zr 0.00 2.25 -1.74; Zr 0.00 -3.09 -2.81; Zr 3.18 2.20 -1.70; Zr -3.19 2.20 -1.70"}, "saddle of the descent by a hop": {"energy_over_the_terrace_site_eV": 0.726, "nearest_neighbours_A": "2 Zr at 2.79", "distance_beyond_the_edge's_row_A": 1.28, "height_over_the_edge's_row_A": 1.88, "most_displaced_atom_of_the_slab": "Zr, by 0.05 Å", "adatom's_Hirshfeld_moment_muB": 0.0, "change_in_the_work_function_eV": 0.07, "adatom's_rough_share_of_the_motion_along_the_path": 0.95, "atoms_around_the_adatom_A": "Ag 0.00 0.00 0.00; Zr -1.61 -0.80 -2.14; Zr 1.61 -0.80 -2.14; Zr 0.00 -3.33 -2.58; Zr -1.60 1.67 -3.97; Zr 1.60 1.67 -3.97"}, "saddle of the descent by exchange": {"energy_over_the_terrace_site_eV": 0.521, "nearest_neighbours_A": "1 Zr at 2.71, 2 Zr at 2.84, 1 Zr at 3.21", "distance_beyond_the_edge's_row_A": -0.61, "height_over_the_edge's_row_A": 1.03, "most_displaced_atom_of_the_slab": "Zr, by 1.73 Å, with its neighbours 1 Zr at 2.59, 1 Ag at 2.71, 1 Zr at 3.11 Å", "adatom's_Hirshfeld_moment_muB": 0.0, "change_in_the_work_function_eV": 0.03, "adatom's_rough_share_of_the_motion_along_the_path": 0.55, "atoms_around_the_adatom_A": "Ag 0.00 0.00 0.00; Zr -0.69 2.46 -0.91; Zr -1.67 -1.77 -1.46; Zr 1.61 -1.81 -1.47; Zr 3.04 0.73 -0.71; Zr 1.29 0.71 -3.07; Zr -3.33 0.81 -0.76; Zr -1.73 0.66 -3.25"}, "site at the step's foot": {"energy_over_the_terrace_site_eV": -0.408, "nearest_neighbours_A": "2 Zr at 2.85, 2 Zr at 3.06, 1 Zr at 3.10", "distance_beyond_the_edge's_row_A": 2.69, "height_over_the_edge's_row_A": -0.13, "most_displaced_atom_of_the_slab": "Zr, by 0.07 Å", "adatom's_Hirshfeld_moment_muB": 0.0, "change_in_the_work_function_eV": 0.03, "atoms_around_the_adatom_A": "Ag 0.00 0.00 0.00; Zr -1.61 -0.18 -2.35; Zr 1.61 -0.18 -2.35; Zr -1.58 -2.59 -0.46; Zr 1.58 -2.59 -0.46; Zr 0.00 2.57 -1.74; Zr 0.00 -2.83 -3.00"}, "saddle along the step's foot": {"energy_over_the_terrace_site_eV": -0.105, "nearest_neighbours_A": "1 Zr at 2.71, 1 Zr at 2.98, 1 Zr at 2.99", "distance_beyond_the_edge's_row_A": 3.47, "height_over_the_edge's_row_A": -0.28, "most_displaced_atom_of_the_slab": "Zr, by 0.18 Å", "adatom's_Hirshfeld_moment_muB": 0.0, "change_in_the_work_function_eV": 0.0, "adatom's_rough_share_of_the_motion_along_the_path": 0.64, "atoms_around_the_adatom_A": "Ag 0.00 0.00 0.00; Zr 0.02 -1.01 -2.51; Zr -1.58 1.81 -1.76; Zr 1.62 1.80 -1.75; Zr 0.02 -3.27 -0.50; Zr -3.14 -0.98 -2.28; Zr 3.18 -0.98 -2.29"}}, "clean_surface": {"work_function_eV": {"PBEsol": 3.89, "r²SCAN+rVV10": 3.81, "RPBE": 3.64}, "largest_Hirshfeld_moment_of_an_atom_muB": {"PBEsol": 0.0, "r²SCAN+rVV10": 1.02, "RPBE": 0.37}}, "free_atom": {"moment_muB": {"PBEsol": 1.0, "r²SCAN+rVV10": 1.0, "RPBE": 1.0}}, "notes_on_the_results": {"doubts": ["For the saddle of the descent by a hop and saddle along the step's foot, the program warned in RPBE that it couldn't confirm the electronic state as the lowest.", "The clean slab is magnetic in r²SCAN+rVV10 (up to 1.02 μB on an atom) and RPBE (up to 0.37 μB on an atom), but not in PBEsol. That magnetism may be an error of the functional, which its values then carry."]}, "run_times": ["r²SCAN+rVV10 relaxation of a bulk metal in the DFT code (2 atoms): 15 s on 8 vCPUs (AMD EPYC).", "r²SCAN+rVV10 relaxation of a clean slab (108 atoms): 445 s on one H100.", "PBEsol relaxation of a bulk metal in the DFT code (2 atoms): 10 s on 8 vCPUs (AMD EPYC).", "PBEsol relaxation of a clean slab, 2 runs (108 atoms): 20 to 35 s each on one H100.", "search for sites and paths on the learned potential PET-MAD-S v1.6.0 (109 atoms): 715 s on 8 vCPUs (Intel Xeon).", "PBEsol single points that steer the search in the DFT code, 8 runs (109 atoms): 11 to 26 s each on one H100.", "search for sites and paths on the learned potential PET-OMAD-S v1.0.0, corrected to the DFT points so far (109 atoms): 335 s on 16 vCPUs (Intel Xeon).", "search for sites and paths on the learned potential PET-OMAD-S v1.0.0, corrected to the DFT points so far, 4 runs (109 atoms): 168 to 447 s each on 8 vCPUs (AMD EPYC, Intel Xeon).", "PBEsol points that settle a minimum, and its search for lower states, in the DFT code, 5 runs (109 atoms): 42 to 68 s each on one H100.", "PBEsol points that settle a saddle, and its search for lower states, in the DFT code, 4 runs (109 atoms): 48 to 85 s each on one H100.", "PBEsol single point of a clean slab, with the search for lower states, in the DFT code (108 atoms): 33 s on one H100.", "PBEsol states of a free atom in the DFT code (1 atoms): 9 s on 8 vCPUs (AMD EPYC).", "PBEsol single points for the adatom's vibrations in the DFT code, 6 runs (109 atoms): 26 to 34 s each on one H100.", "r²SCAN+rVV10 single point of a clean slab, with the search for lower states, in the DFT code (108 atoms): 83 s on one H100.", "r²SCAN+rVV10 states of a free atom in the DFT code (1 atoms): 28 s on 8 vCPUs (AMD EPYC).", "r²SCAN+rVV10 points that settle a minimum, and its search for lower states, in the DFT code, 3 runs (109 atoms): 92 to 127 s each on one H100.", "r²SCAN+rVV10 points that settle a saddle, and its search for lower states, in the DFT code, 4 runs (109 atoms): 104 to 149 s each on one H100.", "RPBE relaxation of a bulk metal in the DFT code (2 atoms): 9 s on 8 vCPUs (AMD EPYC).", "RPBE relaxation of a clean slab, 2 runs (108 atoms): 68 to 99 s each on one H100.", "RPBE single point of a clean slab, with the search for lower states, in the DFT code (108 atoms): 57 s on one H100.", "RPBE states of a free atom in the DFT code (1 atoms): 10 s on 8 vCPUs (AMD EPYC).", "RPBE points that settle a minimum, and its search for lower states, in the DFT code, 3 runs (109 atoms): 58 to 98 s each on one H100.", "RPBE points that settle a saddle, and its search for lower states, in the DFT code, 4 runs (109 atoms): 74 to 162 s each on one H100."]}